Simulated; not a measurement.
{"series": "the reactions of one O vacancy (at O194, a vacancy of O) in a stack of amorphous HfO₂ on amorphous In₃GaZn₂O₈, by the reagent", "what_changes": "the reagent", "about": "These values are gathered from the members' own records, and the series may have further members that aren't given here. A pair of members is compared in the methods that have both. The methods disagree on it if two put it in opposite orders, each by more than any stated margin, and it's otherwise too close to tell if one is within that margin. Signs are counted likewise. A percentage is null where the mean size is within the margin. Agreement between methods doesn't show that they're right.", "quantities": [{"quantity": "the barrier from the start, in eV", "methods_and_checks": ["Plane-wave PAW DFT, with waves that fade out about a cutoff of 510 eV and end at 561, the one k-point (¼, ¼, ¼) and 0.01 eV of Gaussian smearing. A learned potential proposed each route, and r²SCAN and HSE06 each relaxed its ends and its elastic band, unless a member's note says otherwise. The other hybrids are single points on HSE06's path, and the other functionals on r²SCAN's. Each member has its own lowest route, so the partner atoms can differ, as well as what the series changes. A route has a start and an end. Each is this route's own local minimum, with the reactants or the products side by side, and their lowest form can lie well under it. Against 10 measured activation energies of H₂'s reaction with dangling bonds and of the H's loss, with zero-point terms, HSE06 was 0.35 eV off on average (16% of their size). That missed our marks, but beat predicting no change between like cases. The others' mean misses were: HISS 0.36 eV (17%), r²SCAN 0.39 eV (18%). At the Si and Ge of a channel, its barriers counted from H₂ in the gas were on average 0.33 eV too low (21%), and its energies to free an H atom 0.48 eV too high (18%). Some of the measured barriers count from H₂ dissolved in the oxide, which could move that first error by 0.1 eV (6%) either way. Those are all in Si, SiGe, SiC or SiO₂, and no other material's, passivant's or step's energy was checked."], "members": [{"member": "H that leaves", "note": "The step is H in the O vacancy → the vacancy + H on a nearby anion, in a cell of charge +1. In HSE06 and r²SCAN an atom over 5 Å away moves by over 0.4 Å between the ends, so the energies may include a change in the stack itself. The two paths differ in whether In5–O195, In9–O250, In27–O207 and In27–O240 change, so some of the functionals' spread may come from that.", "HSE06": 2.85, "HISS": 3.04, "r²SCAN": 2.85}, {"member": "a proton that strips its H", "note": "The step is H in the O vacancy + H on a nearby anion → the vacancy + H₂, in a cell of charge +2.", "HSE06": 1.94, "HISS": 2.09, "r²SCAN": 1.79}], "agreement": {"margin": 0.05, "all methods": {"on_each_member's_sign": {"agree": 2, "disagree": 0}, "on_each_pair's_order": {"agree": 1, "disagree": 0}}, "HISS against HSE06": {"on_each_member's_sign": {"agree": 2, "disagree": 0}, "on_each_pair's_order": {"agree": 1, "disagree": 0}, "mean_difference": 0.17, "mean_absolute_difference_as_percent_of_the_mean_size": 7.1, "mean_absolute_difference_in_changes_between_members_as_percent_of_their_mean_size": 4.4}, "r²SCAN against HSE06": {"on_each_member's_sign": {"agree": 2, "disagree": 0}, "on_each_pair's_order": {"agree": 1, "disagree": 0}, "mean_difference": -0.075, "mean_absolute_difference_as_percent_of_the_mean_size": 3.1, "mean_absolute_difference_in_changes_between_members_as_percent_of_their_mean_size": 16.5}}}]}